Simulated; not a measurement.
{"formula": "CuAu5Al4", "space_group": "Immm", "property": "Bader charges", "method": {"name": "r²SCAN, with Bader's analysis of the density", "program": "our DFT code", "known_error": "In our tests on over 100 crystals, our DFT code's and VASP's mean charges of an element differed by 0.01 e in the median, and by about 0.3 e at most, in perchlorates, where our DFT code's match a calculation with all the electrons."}, "notes": ["Sites are numbered by element in the order of the structure's list, and are given only where an element's atoms differ by 0.05 e or more.", "A Bader charge is not an oxidation state: in a salt it's usually smaller, and in an alloy it also counts how the atoms share the space.", "Our own script averages the atoms' charges, and gives any maximum of the density on a bond between two like atoms of a non-metal or metalloid to those atoms.", "Electrons between the atoms, as in an electride, count as an atom's unless the density has a maximum there.", "The values leave out spin–orbit coupling."], "structure": {"cell": {"a": 4.101, "b": 7.811, "c": 10.418}, "sites": [["Cu", "2a", 0, 0, 0], ["Au", "2c", 0.5, 0.5, 0], ["Au", "8l", 0, 0.3158, 0.3463], ["Al", "4g", 0, 0.309, 0], ["Al", "4i", 0, 0, 0.2457]], "relaxed_in": "r²SCAN", "starting_structure": "a calculated one from the Alexandria database"}, "values": {"mean_charges_e": {"Cu": -0.57, "Au": -1.36, "Al": 1.85}, "charges_of_unlike_sites_e": {"Au1": -2.33, "Au2": -1.12, "Al1": 1.79, "Al2": 1.91}, "mean_basin_volumes_Å3": {"Cu": 15.3, "Au": 24.5, "Al": 7.3}}, "ground_state": {"method": "r²SCAN", "program": "our DFT code", "energy_above_hull_meV_per_atom": 79, "magnetic_order": "none"}, "run_times": {"this_property": ["Our DFT code, r²SCAN single point with Bader charges (10 atoms, 540 k-points): 39 s on 4 vCPUs (AMD EPYC)."]}}